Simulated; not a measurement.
{"formula": "Ti3SiN4", "space_group": "Pm-3m", "property": "pair of antisites", "of": {"defect": "Si and Ti on each other's sites", "charge": 0}, "method": {"name": "r²SCAN supercell, relaxed in a fixed cell", "program": "dft", "known_error": "It wasn't checked against measurement; in seven tests a larger cell changed it by up to 0.34 eV, and may change it by more where the two atoms aren't neighbours or leave their sites."}, "caution": "The crystal's structure or ground state is in some doubt; see the notes after the results.", "values": {"energy_to_exchange_two_nearby_atoms_eV": null}, "structure": {"cell": {"a": 4.228}, "sites": [["Ti", "3c", 0, 0.5, 0.5], ["Si", "1a", 0, 0, 0], ["N", "1b", 0.5, 0.5, 0.5], ["N", "3d", 0.5, 0, 0]], "relaxed_in": "r²SCAN", "starting_structure": "an ordered model of a disordered alloy, made by putting other elements into a structure from the Materials Project or the Crystallography Open Database and relaxing it with the learned potential PET-OMat"}, "ground_state": {"method": "r²SCAN", "program": "dft", "energy_above_hull_meV_per_atom": 467, "magnetic_order": "antiferromagnetic", "kind_of_order_is_decided_in_this_method": false}, "notes_on_the_results": {"notes": ["Its energy isn't settled. Of the 24 atoms over 5.2 Å away, it moves 2 by more than the 0.5 Å that is allowed. The largest such move is N's 0.84 Å, so the supercell may be too small for it, or the crystal unstable. The crystal itself has a lower form, into which the defect lets it relax. With both atoms back on their own sites, the supercell of 96 atoms relaxes to 159 meV per atom under the crystal, or 15.30 eV in all. There N has moved furthest, by 0.85 Å, and to within 0.1 Å the space group is P1. In a supercell of 96 atoms that repeats every 10.4 Å, the calculation gave 0.05 eV for the exchange of Si–Ti (2.99 Å). The swap is set against the supercell relaxed without it, which lies 15.30 eV under the undistorted crystal. A lone swap's energy in this crystal may be very different, so nothing here counts as a value. A learned potential (PET-OMat) finds the crystal itself ready to distort, as DFT does, so DFT started from the undistorted crystal. Other minima weren't looked for, and one may be lower.", "The remaining notes are on the crystal's structure and ground state.", "The magnetic order is undecided, since the lowest states are too close to rank with confidence. Only some starts reach its moments, and DFT often gives such a metal moments that the real one lacks, so this one's may not be real."]}, "run_times": {"this_property": ["The learned potential PET-OMat, relaxations of a supercell with an antisite pair (96 atoms, 1 defect position): 56 s on 16 vCPUs (AMD EPYC).", "r²SCAN relaxation in a fixed cell, 4 runs (96 atoms, 3×3×3 k-mesh, spin-polarised): from 12 min (13 steps) to 22 min (21 steps) on 16 vCPUs (AMD EPYC), summing to 67 min.", "r²SCAN single point, 7 runs: from 27 s (16 atoms, 1,080 k-points, spin-polarised) to 8.9 min (96 atoms, 3×3×3 k-mesh, spin-polarised) on 16 vCPUs (AMD EPYC), summing to 41 min.", "r²SCAN single point (16 atoms, 162 k-points, spin-polarised): 32 s on 4 vCPUs (AMD EPYC).", "Together these used 29 vCPU-hours.", "Its runs, timed or not, include those on the perfect crystal."]}}